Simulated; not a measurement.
{"reaction": "[ReO₃(OH)(H₂O)] + C₂H₂O₄ ⇌ [ReO₃(C₂HO₄)(H₂O)₂]", "what": "Exchange of hydroxide, oxide or water for C₂H₂O₄, to give Re(VII) with 1 × oxalate, at a net charge of 0", "ligand": {"name": "oxalate", "as_a_neutral_molecule": "C₂H₂O₄", "SMILES_without_its_movable_protons,_and_with_its_donors_numbered": "[O-:1]C(=[O:2])C([O-:3])=[O:4]"}, "about": "An equilibrium in water at 25 °C and infinite dilution, of the sort that decides what wet etches, cleans and polishes dissolve and keep in solution. A complex here has one central atom, and is given in its lowest form found, with whatever number of bound waters that has. Ions and ligands are crossed to fill series, so many of these species would really precipitate, polymerise or react further, or form too slowly to be seen, and none of that is considered.", "series": ["Exchange of hydroxide, oxide or water for C₂H₂O₄, to give M(VII) with 1 × oxalate, at a net charge of 0", "Exchange of hydroxide, oxide or water for L, with a charge of 0, to give Re(VII) with 1 × L, at a net charge of 0", "Exchange of hydroxide, oxide or water for C₂H₂O₄, to give Re(VII) with n × oxalate, at a net charge of 0", "Exchange of hydroxide, oxide or water for C₂H₂O₄, to give Re(VII) with 1 × oxalate, at a net charge of q"], "method": {"solvent": "There are two models of the water, both inside a continuum. The fuller one gives each solute 12 explicit outer waters, beyond any that are bound to its centre. The other has no outer waters. The continuum has no hydrogen bonds, and hydrates small or highly charged ions too weakly, so without outer waters a reaction that neutralises charge is often too favourable by many powers of ten.", "structures": "The learned potential OrbMol-v2, with a cheap continuum and corrections from DFT, searched the number of bound waters, the donors, the protons' places, the shape and the conformation. The lowest forms were then relaxed in B3LYP-D4 by PySCF, in C-PCM water with SMD's radii, with def2-SVP on H to F, def2-TZVP on heavier atoms (less the main groups' f functions), and diffuse functions on N, chalcogens and halogens. They were ranked by their free energy in ωB97M-V, the main method, less 8 kJ/mol for each bound water, which is our estimate of its gain from outer waters. The lowest was given outer waters, as were any close second and any likely form with one or two more bound waters, which may last only among outer ones. The lowest of those was then taken, by that method and the potential's vibrations, or by DFT's own where those were in doubt. It's used in every method. The model with no outer waters uses the form from which that cluster was begun, which needn't be its own lowest. Except under its clusters, a species is described below as it is with no outer waters.", "outer_waters": "The learned potential searched about 250 arrangements of the outer waters on that form, and B3LYP-D4 relaxed the whole of the likeliest cluster in which the solute keeps its protons and ligands. Its vibrations are from one-sided differences of DFT's forces, less the potential's estimate of their anharmonic error. A solute X has the chemical potential of X(H₂O)₁₂, less that of (H₂O)₁₂ at a twelfth of the liquid's concentration. One minimum so stands for the liquid's many arrangements. Bound waters may come off as it relaxes, which leaves more than 12 outer ones, and those further ones are subtracted at water's own chemical potential. The solute's conformation isn't searched again among the waters, so it may keep an inner hydrogen bond that they would really open. A free ligand, or an ion with only water's ligands, usually has the mean of two or three independent searches. Any CCSD(T) value with outer waters is ωB97M-V's, plus what CCSD(T) changes in the reaction without them, in which each proton is for this counted as H₃O⁺ less H₂O. There is none if a species has another form among the waters.", "free_energies": "All methods share the terms for nuclear motion: a rigid rotor with B3LYP-D4's unscaled harmonic vibrations, from differences of its forces, with Grimme's free-rotor entropy for modes under about 100 cm⁻¹. Small imaginary wavenumbers, which waters' nearly free turns often give, count as real. The terms include the spin's multiplicity and the symmetry number, which for a complex and its clusters is that of its donors on the nearest ideal polyhedron, halved if it's chiral and its ligand isn't. A linear complex has the whole molecule's, if that is larger. Other forms, conformers and orbital degeneracy aren't counted. Solutes are at 1 mol/L, and water is the pure liquid.", "stand_ins": "So it searched again, with a closed-shell element standing in for the centre, for the outer waters of [ReO₃(OH)(H₂O)], and for the outer waters of [ReO₃(C₂HO₄)(H₂O)₂]. DFT relaxed both results with the real element, and the second was taken if it was clearly lower or a new form.", "energies": "Final energies are single points by PySCF, in the def2-TZVPD basis with density fitting, in SMD's continuum of water at 25 °C, with SMD18's radii for Br and I and at least 2 Å for each metal. Elements past Kr have def2's scalar-relativistic core potentials, and there is no other relativity, no spin–orbit coupling and no counterpoise correction. The second continuum is C-PCM, with 1.2 times the van der Waals radii (1.32 Å for H, and at least 2.4 Å for metals) and no surface tensions. The values in a vacuum are on the same structures. There most ions with two or more negative charges don't bind their last electrons, which only the basis holds in. CCSD(T) is a composite estimate of its basis limit in a vacuum, with ωB97M-V's solvation energy added: Hartree–Fock in quadruple zeta, MP2's correlation extrapolated from triple and quadruple zeta (both by PySCF), and Psi4's DLPNO-CCSD(T) less its local MP2 in triple zeta, with its normal cut-offs, but for a tight one on pairs and looser ones on triples. The bases are jun-cc-pV(n+d)Z for H, B to F and Al to Cl, cc-pwCVnZ for the d block, and aug-cc-pwCVnZ less its highest diffuse shell for the heavier p block, with core potentials from Cu on. The d block's outer cores and the heavier p block's d shells are correlated, and other cores are frozen. On 14 small reactions of ours, the local approximation was 0.014 eV (0.6% of their mean size) from canonical CCSD(T) on average, and at most 0.04 eV (3%), and bound every complex a little too weakly. The local approximation can err more for a metal's oxo ions than for other species. On seven such reactions it was within 0.04 eV of canonical CCSD(T) for four, and off by 1.0, 2.2 and 2.3 powers of ten for the rest, the last being for HMnO₄'s pKa with no outer waters, which it puts at −2.0 against the canonical −4.3 (about 50% off).", "water": "With outer waters, a water molecule's chemical potential is the step from (H₂O)₁₂ to (H₂O)₁₃, by the means of about 16 searches of each. Without them, it's that of one molecule in the continuum, at 55.34 mol/L.", "properties": "Charges, spins and Wiberg's bond orders are of ωB97M-V's orbitals in SMD, in intrinsic atomic orbitals that are built on the free atoms' Hartree–Fock orbitals. The frontier levels are that calculation's too, where the lowest empty one is often a diffuse state, and the dipole is about the centre of mass.", "tests": "Of 464 species that were searched again with twice the starts, 13 came out over 14 kJ/mol lower with outer waters, which is 2.5 powers of ten in a constant, and 13 as much higher. The largest fall was 25 kJ/mol. Of 925 searches of outer waters on ions that had several, 1 ended over 25 kJ/mol above their middle one, or the lower of two. Such a stray is left out, but wouldn't be noticed in a complex with a ligand, which nearly always has only one. In 189 reactions with no outer waters, ωB97M-V/def2-QZVPPD was 2.9 kJ/mol from the main method on average (4.2% of their free energies' mean size). In 189 reactions with no outer waters, ωB97M-V by Psi4 was 0.9 kJ/mol from the main method on average (1.3% of their free energies' mean size).", "runs": "The runs below include those on rival forms, whose warnings needn't apply to the forms that are used."}, "results": [{"model": "with 12 outer waters", "equation": "[ReO₃(OH)(H₂O)] + C₂H₂O₄ ⇌ [ReO₃(C₂HO₄)(H₂O)₂]", "known_error": "We found too few measured constants of this sort to check it. As a rough guide, this is the check of our binding constants. Against 553 binding constants that were measured, or follow from measured constants, ωB97M-V's values with 12 outer waters were 2.5 powers of ten off on average (50% of their mean size), with a mean error of +1.8.", "scatter": "Independent searches of one solute's outer waters scatter by about 6 kJ/mol, which here is a standard deviation of about 1.4 in the value.", "log₁₀ K of exchange": {"ωB97M-V": -1.0, "PBE0-D3(BJ)": -2.3, "r²SCAN-D4": -1.5, "CCSD(T)": 0.5}, "agreement": "The 4 methods differ in sign, and span 2.8, or 280% of ωB97M-V's value. They share the structures and the model of the water, whose errors aren't in that spread."}, {"model": "with no outer waters", "equation": "[ReO₃(OH)(H₂O)] + C₂H₂O₄ ⇌ [ReO₃(C₂HO₄)(H₂O)₂]", "known_error": "We found too few measured constants of this sort to check it. As a rough guide, this is the check of our binding constants. Against 553 binding constants that were measured, or follow from measured constants, ωB97M-V's values with no outer waters were 9.3 powers of ten off on average (185% of their mean size), with a mean error of +9.3.", "log₁₀ K of exchange": {"ωB97M-V": -3.8, "PBE0-D3(BJ)": -3.6, "r²SCAN-D4": -2.3, "LC-ωPBE-D3(BJ)": -3.6, "CCSD(T)": -2.3}, "agreement": "The 5 methods agree in sign, and span 1.5, or 39% of ωB97M-V's value. They share the structures and the model of the water, whose errors aren't in that spread.", "in_another_continuum": {"ωB97M-V in C-PCM": -3.3}}], "free_energy's_parts_kJ_per_mol": {"ωB97M-V energy in a vacuum": -32.3, "ωB97M-V SMD solvation": 0.1, "B3LYP-D4 nuclear motion, with spin and symmetry": 53.9, "total with no outer waters": 21.7, "ωB97M-V change to the model with outer waters": -16.1, "total with 12 outer waters": 5.6}, "species": [{"species": "[ReO₃(OH)(H₂O)]", "spin": "singlet", "coordination_number": 5, "shape": "distorted trigonal bipyramidal", "opposite_each_other": ["H₂O and O"], "bonds_to_the_centre": [{"donor": "O", "B3LYP-D4_lengths_Å": [1.709, 1.717, 1.718], "ωB97M-V_bond_orders": [1.6, 1.51, 1.51]}, {"donor": "OH", "B3LYP-D4_lengths_Å": [1.892], "ωB97M-V_bond_orders": [0.75]}, {"donor": "H₂O", "B3LYP-D4_lengths_Å": [2.414], "ωB97M-V_bond_orders": [0.16]}], "ωB97M-V_charges_e": {"Re": 2.25, "O, on average": -0.67, "OH": -0.37, "H₂O": 0.12}, "most_positive_proton": {"on": "O", "ωB97M-V_charge_e": 0.437, "B3LYP-D4_bond_length_Å": 0.975}, "ωB97M-V_levels_eV": {"highest filled": -11.343, "lowest empty": -0.526}, "ωB97M-V_dipole_D": 5.49, "ωB97M-V_SMD_solvation_energy_kJ_per_mol": -92.4, "CCSD_T1_diagnostic": 0.0234, "B3LYP-D4_zero_point_energy_kJ_per_mol": 125.7, "symmetry_number": 1, "searched": {"relaxations by the learned potential": 264, "constitutions ranked by DFT": 8, "forms that DFT began to relax": 6}, "other_forms": [{"form": "[ReO₃(OH)]", "spin": "singlet", "shape": "tetrahedral", "donors": {"O": 3, "OH": 1}, "free_energy_above_it_with_no_outer_waters_kJ_per_mol": {"ωB97M-V": -11.8, "PBE0-D3(BJ)": -14.0, "r²SCAN-D4": -6.9, "LC-ωPBE-D3(BJ)": -14.7}}], "its_clusters_with_outer_waters": [{"hydrogen_bonds_given_to_the_outer_waters": 3, "hydrogen_bonds_taken_from_them": 2, "ωB97M-V_charge_on_them_e": 0.22, "B3LYP-D4_bonds_to_the_centre_Å": {"O": [1.72, 1.72, 1.723], "OH": [1.855], "H₂O": [2.38]}, "ωB97M-V_chemical_potential_less_that_with_no_outer_waters_kJ_per_mol": 5.4}, {"hydrogen_bonds_given_to_the_outer_waters": 3, "hydrogen_bonds_taken_from_them": 4, "ωB97M-V_charge_on_them_e": 0.15, "B3LYP-D4_bonds_to_the_centre_Å": {"O": [1.713, 1.728, 1.729], "OH": [1.846], "H₂O": [2.384]}, "ωB97M-V_chemical_potential_less_that_with_no_outer_waters_kJ_per_mol": 5.3}]}, {"species": "C₂H₂O₄", "spin": "singlet", "the_ligands'_movable_protons_are_on": {"carboxyl O": 2}, "most_positive_proton": {"on": "O", "ωB97M-V_charge_e": 0.444, "B3LYP-D4_bond_length_Å": 0.978}, "ωB97M-V_most_negative_donor's_charge_e": -0.55, "ωB97M-V_levels_eV": {"highest filled": -10.83, "lowest empty": 0.26}, "ωB97M-V_dipole_D": 4.28, "ωB97M-V_SMD_solvation_energy_kJ_per_mol": -45.9, "CCSD_T1_diagnostic": 0.0162, "B3LYP-D4_zero_point_energy_kJ_per_mol": 126.8, "symmetry_number": 1, "searched": {"relaxations by the learned potential": 176, "constitutions ranked by DFT": 1, "forms that DFT began to relax": 4}, "its_clusters_with_outer_waters": [{"hydrogen_bonds_given_to_the_outer_waters": 2, "hydrogen_bonds_taken_from_them": 3, "ωB97M-V_charge_on_them_e": 0.19, "ωB97M-V_chemical_potential_less_that_with_no_outer_waters_kJ_per_mol": -1.9}, {"hydrogen_bonds_given_to_the_outer_waters": 2, "hydrogen_bonds_taken_from_them": 2, "ωB97M-V_charge_on_them_e": 0.16, "ωB97M-V_chemical_potential_less_that_with_no_outer_waters_kJ_per_mol": -6.9}, {"hydrogen_bonds_given_to_the_outer_waters": 2, "hydrogen_bonds_taken_from_them": 4, "ωB97M-V_charge_on_them_e": 0.23, "ωB97M-V_chemical_potential_less_that_with_no_outer_waters_kJ_per_mol": -8.8}]}, {"species": "[ReO₃(C₂HO₄)(H₂O)₂]", "spin": "singlet", "coordination_number": 6, "shape": "distorted octahedral", "opposite_each_other": ["H₂O and O", "H₂O and O", "O and carboxyl O of C₂HO₄"], "bonds_to_the_centre": [{"donor": "carboxyl O of C₂HO₄", "B3LYP-D4_lengths_Å": [2.133], "ωB97M-V_bond_orders": [0.33]}, {"donor": "O", "B3LYP-D4_lengths_Å": [1.711, 1.713, 1.713], "ωB97M-V_bond_orders": [1.59, 1.57, 1.58]}, {"donor": "H₂O", "B3LYP-D4_lengths_Å": [2.232, 2.249], "ωB97M-V_bond_orders": [0.26, 0.24]}], "ωB97M-V_charges_e": {"Re": 2.19, "C₂HO₄": -0.62, "O, on average": -0.62, "H₂O, on average": 0.15}, "the_ligands'_movable_protons_are_on": {"carboxyl O": 1}, "most_positive_proton": {"on": "O", "ωB97M-V_charge_e": 0.447, "B3LYP-D4_bond_length_Å": 0.974}, "ωB97M-V_levels_eV": {"highest filled": -10.739, "lowest empty": -0.77}, "ωB97M-V_dipole_D": 11.05, "ωB97M-V_SMD_solvation_energy_kJ_per_mol": -138.2, "CCSD_T1_diagnostic": 0.0212, "B3LYP-D4_zero_point_energy_kJ_per_mol": 259.1, "symmetry_number": 1, "searched": {"relaxations by the learned potential": 220, "constitutions ranked by DFT": 19, "forms that DFT began to relax": 9}, "other_forms": [{"form": "[ReO₃(C₂HO₄)(H₂O)]", "spin": "singlet", "shape": "octahedral", "donors": {"carboxyl O of C₂HO₄": 2, "O": 3, "H₂O": 1}, "the_ligands'_movable_protons_are_on": {"carboxyl O": 1}, "free_energy_above_it_with_no_outer_waters_kJ_per_mol": {"ωB97M-V": -15.3, "PBE0-D3(BJ)": -12.8, "r²SCAN-D4": -11.9, "LC-ωPBE-D3(BJ)": -16.0}}, {"form": "[ReO₂(C₂O₄)(OH)(H₂O)]", "spin": "singlet", "shape": "octahedral", "donors": {"carboxyl O of C₂O₄": 2, "O": 2, "H₂O": 1, "OH": 1}, "free_energy_above_it_with_no_outer_waters_kJ_per_mol": {"ωB97M-V": 3.0, "PBE0-D3(BJ)": 8.0, "r²SCAN-D4": 5.4, "LC-ωPBE-D3(BJ)": 4.4}}], "B3LYP-D4_atoms_Å": "Re 0.000 0.000 0.000; O 4.427 -0.020 -3.410; C 3.604 0.656 -2.627; O 3.726 1.837 -2.407; C 2.466 -0.211 -2.021; O 2.437 -1.410 -2.320; O 1.664 0.426 -1.266; O 1.054 -0.560 1.226; O -1.528 -0.631 0.450; O -0.141 1.684 0.282; O 0.202 -1.931 -1.102; O -0.943 0.387 -2.004; H 4.148 -0.959 -3.450; H 1.072 -1.988 -1.592; H 0.136 -2.704 -0.516; H -0.405 0.906 -2.629; H -1.219 -0.413 -2.485", "its_clusters_with_outer_waters": [{"hydrogen_bonds_given_to_the_outer_waters": 4, "hydrogen_bonds_taken_from_them": 3, "ωB97M-V_charge_on_them_e": 0.29, "B3LYP-D4_bonds_to_the_centre_Å": {"carboxyl O of C₂HO₄": [2.137], "O": [1.716, 1.716, 1.719], "H₂O": [2.165, 2.246]}, "ωB97M-V_chemical_potential_less_that_with_no_outer_waters_kJ_per_mol": -16.6}], "the_first_cluster's_B3LYP-D4_atoms_Å": "Re 0.000 0.000 0.000; O 4.417 0.296 -3.450; C 3.412 0.821 -2.801; O 3.248 2.027 -2.730; C 2.403 -0.147 -2.127; O 2.343 -1.322 -2.503; O 1.684 0.422 -1.246; O 0.515 1.264 1.040; O -1.144 -0.879 0.928; O -0.961 0.793 -1.183; O 1.513 -1.266 0.892; O -0.052 -1.791 -1.355; H 4.504 -0.725 -3.477; H 2.511 -1.092 0.734; H 1.338 -2.239 0.819; H 0.761 -1.807 -1.920; H 0.003 -2.626 -0.821; O 2.737 -4.072 -1.516; H 3.553 -4.285 -0.993; H 2.752 -3.105 -1.642; O 6.626 1.383 -1.792; H 6.934 2.250 -2.163; H 6.073 0.989 -2.490; O 5.087 -2.160 -3.636; H 4.513 -2.937 -3.886; H 5.848 -2.179 -4.237; O 8.028 -0.655 -0.654; H 7.644 0.139 -1.102; H 8.783 -0.919 -1.201; O 5.766 -2.175 -0.940; H 5.560 -2.178 -1.902; H 6.628 -1.700 -0.846; O 0.745 -3.772 0.257; H 1.464 -4.102 -0.342; H 0.383 -4.532 0.737; O 4.016 -0.816 0.665; H 4.253 0.133 0.520; H 4.588 -1.324 0.039; O 4.977 -4.586 -0.052; H 5.522 -5.298 -0.420; H 5.420 -3.744 -0.333; O 3.580 -4.329 -4.121; H 2.830 -4.184 -4.718; H 3.186 -4.373 -3.216; O 7.250 3.810 -2.839; H 6.406 3.902 -3.351; H 7.951 3.784 -3.507; O 4.809 3.925 -4.073; H 4.279 3.217 -3.641; H 4.829 3.683 -5.012; O 4.783 1.780 0.225; H 5.468 1.687 -0.483; H 5.266 2.110 0.997"}], "run_times": ["a search by a learned potential (OrbMol-v2, with a cheap continuum), with single points by B3LYP-D4 in C-PCM water in PySCF, 3 runs (3 to 12 atoms): 18 to 115 s each on 8 vCPUs (AMD EPYC).", "relaxation of the likeliest forms by B3LYP-D4 in C-PCM water, in PySCF, 3 runs (3 to 9 atoms): 17 to 202 s each on 4 vCPUs (AMD EPYC).", "a search by a learned potential (OrbMol-v2, with a cheap continuum), with single points and forces by B3LYP-D4 in C-PCM water in PySCF (12 atoms): 92 s on 8 vCPUs (Intel Xeon).", "vibrations by B3LYP-D4 in C-PCM water, in PySCF, 4 runs (3 to 9 atoms): 5 to 164 s each on 4 vCPUs (AMD EPYC, Intel Xeon).", "def2-TZVPD single points in PySCF, in four functionals in SMD water, and in ωB97M-V also in C-PCM and a vacuum, 13 runs (3 to 17 atoms): 11 to 1,108 s each on 4 vCPUs (AMD EPYC).", "a search of outer waters by a learned potential (OrbMol-v2, with a cheap continuum), 9 runs (42 to 53 atoms): 361 to 1,398 s each on 32 vCPUs (AMD EPYC, Intel Xeon).", "relaxation with outer waters by B3LYP-D4 in C-PCM water, in PySCF, 15 runs (42 to 53 atoms): 292 to 2,523 s each on 16 vCPUs (AMD EPYC, Intel Xeon).", "a search of outer waters by a learned potential (OrbMol-v2, with a cheap continuum), with a closed-shell stand-in for the centre, 6 runs (42 to 53 atoms): 410 to 1,388 s each on 32 vCPUs (AMD EPYC, Intel Xeon).", "def2-TZVPD single points in PySCF, in three functionals in SMD water, 5 runs (44 to 45 atoms): 649 to 791 s each on 16 vCPUs (AMD EPYC, Intel Xeon).", "vibrations with outer waters by B3LYP-D4 in C-PCM water, in PySCF, 7 runs (44 to 53 atoms): 1,257 to 3,509 s each on 32 vCPUs (AMD EPYC, Intel Xeon).", "a search by a learned potential (OrbMol-v2, with a cheap continuum), with single points and forces by B3LYP-D4 in C-PCM water in PySCF (17 atoms): 368 s on 16 vCPUs (AMD EPYC).", "relaxation of the likeliest forms by B3LYP-D4 in C-PCM water, in PySCF (17 atoms): 740 s on 8 vCPUs (AMD EPYC).", "vibrations by B3LYP-D4 in C-PCM water, in PySCF, 3 runs (14 to 17 atoms): 208 to 488 s each on 16 vCPUs (AMD EPYC, Intel Xeon).", "def2-TZVPD single points in PySCF, in three functionals in SMD water (53 atoms): 1,150 s on 32 vCPUs (AMD EPYC)."]}